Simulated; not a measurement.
{"formula": "ZrCoSi3", "space_group": "Cmmm", "property": "Bader charges", "method": {"name": "r²SCAN, with Bader's analysis of the density", "program": "our DFT code", "known_error": "In our tests on over 100 crystals, our DFT code's and VASP's mean charges of an element differed by 0.01 e in the median, and by about 0.3 e at most, in perchlorates, where our DFT code's match a calculation with all the electrons."}, "notes": ["Sites are numbered by element in the order of the structure's list, and are given only where an element's atoms differ by 0.05 e or more.", "A Bader charge is not an oxidation state: in a salt it's usually smaller, and in an alloy it also counts how the atoms share the space.", "Our own script averages the atoms' charges, and gives any maximum of the density on a bond between two like atoms of a non-metal or metalloid to those atoms.", "Electrons between the atoms, as in an electride, count as an atom's unless the density has a maximum there.", "The remaining notes are on the crystal's structure and ground state.", "r²SCAN puts the magnetic metals Cr, Fe and Co too low in energy beside many of their compounds, so one that has been made can seem unstable, most of all where that element is among its competing phases."], "values": {"mean_charges_e": {"Zr": 1.63, "Co": -1.43, "Si": -0.07}, "charges_of_unlike_sites_e": {"Si1": 0.28, "Si2": 0.21, "Si3": -0.69}, "mean_basin_volumes_Å3": {"Zr": 13.8, "Co": 14.8, "Si": 15.2}}, "structure": {"cell": {"a": 3.836, "b": 20.444, "c": 3.787}, "sites": [["Zr", "4i", 0, 0.1716, 0], ["Co", "4j", 0, 0.3876, 0.5], ["Si", "4i", 0, 0.4421, 0], ["Si", "4j", 0, 0.0581, 0.5], ["Si", "4j", 0, 0.2826, 0.5]], "relaxed_in": "r²SCAN", "starting_structure": "a calculated one, made by putting other elements into a structure from the Materials Project or the Crystallography Open Database and relaxing it with the learned potential PET-OMat"}, "ground_state": {"method": "r²SCAN", "program": "our DFT code", "energy_above_hull_meV_per_atom": 17, "magnetic_order": "none"}, "run_times": {"this_property": ["Our DFT code, r²SCAN single point with Bader charges (10 atoms, 640 k-points): 77 s on 4 vCPUs (AMD EPYC)."]}}